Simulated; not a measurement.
{"formula": "KLaSiSe4", "space_group": "P2_1", "property": "effective masses", "method": {"name": "r²SCAN+rVV10 without spin–orbit coupling or phonons, as the bare bands' conductivity masses, averaged over each edge's carriers at 300 K", "program": "The DFT code and BoltzTraP2 26.3.1", "known_error": "In our tests against HSE06 with spin–orbit coupling, r²SCAN's mean masses were 8% off for the electrons of 12 semiconductors and 13% off for the holes of nine, which were mostly too light."}, "notes": ["A carrier's mass is the harmonic mean over directions.", "The distance to the next band is the least at one k-point, among the states within 0.1 eV of the edge.", "Coordinates of k are in the reciprocal axes of the conventional cell.", "The remaining notes are on the crystal's structure and ground state.", "The gap in r²SCAN+rVV10 is typically 20 to 30% too narrow, by our tests."], "values": {"electron_mass_mₑ": 1.3, "electron_masses_by_direction_mₑ": {"along b": 0.77, "at 2° from a": 1.2, "at 2° from the normal to the ab plane": 7.8}, "electron_density_of_states_mass_mₑ": 2.2, "effective_density_of_conduction_states_at_300_K_per_cm3": 8.3e+19, "conduction_bottom_at": "near k = (0.44, 0, −0.17)", "distance_to_the_next_conduction_band_eV": 0.3, "hole_mass_mₑ": 0.7, "hole_masses_by_direction_mₑ": {"along b": 0.25, "at 6° from a": 4.3, "at 6° from the normal to the ab plane": 26}, "hole_density_of_states_mass_mₑ": 2.0, "effective_density_of_valence_states_at_300_K_per_cm3": 7e+19, "valence_top_at": "Γ", "distance_to_the_next_valence_band_eV": 0.14}, "structure": {"cell": {"a": 6.812, "b": 6.967, "c": 8.915, "beta": 107.93}, "sites": [["K", "2a", 0.2325, 0, 0.4342], ["La", "2a", 0.2688, 0.0103, 0.947], ["Si", "2a", 0.2877, 0.4829, 0.1892], ["Se", "2a", 0.0922, 0.4814, 0.3506], ["Se", "2a", 0.099, 0.449, 0.9305], ["Se", "2a", 0.4769, 0.7411, 0.7611], ["Se", "2a", 0.4883, 0.75, 0.2269]], "relaxed_in": "r²SCAN+rVV10", "starting_structure": "a calculated one from the Materials Project"}, "ground_state": {"method": "r²SCAN+rVV10", "program": "dft", "energy_above_hull_meV_per_atom": 0, "magnetic_order": "none"}, "run_times": {"this_property": ["r²SCAN+rVV10 single point with band energies, 6 runs (14 atoms, 24 k-points): from 15 s (bands at 48 k-points) to 49 s (bands at 252 k-points) on 16 vCPUs (AMD EPYC), summing to 3.8 min.", "r²SCAN+rVV10 single point with band energies (14 atoms, 24 k-points, bands at 1 k-point): 17 s on 4 vCPUs (AMD EPYC).", "BoltzTraP2, band interpolation and Boltzmann transport (14 atoms, 7 bands, 602 irreducible k-points): 32 s on 4 vCPUs (AMD EPYC).", "Together these used 64 vCPU-minutes."]}}